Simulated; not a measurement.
{"formula": "Y2Rh3Ge", "space_group": "R-3m", "property": "surface energy and work function", "of": {"face": "(1 0 -1 1)", "termination": "half a plane of Rh, with Y at 0.58 Å beneath it as cut"}, "method": {"name": "r²SCAN on a slab", "program": "dft", "known_error": "In our r²SCAN tests, work functions were 0.2 eV too low on average and up to 0.7 (37 faces of 16 crystals), and five elements' mean surface energies within 21% of measurement; compounds' are untested."}, "notes": ["The surface stress is rough: in our test on one face of a metal, it went from 0.8 to 1.9 N/m with the mesh and the thickness.", "The cut leaves half of one plane on each side, and a face that ends in a whole plane can have very different values.", "The cut breaks 29.5 Y–Rh (2.90 to 3.18 Å), 12.7 Y–Y (3.06 to 3.33 Å), 8.4 Rh–Rh (2.79 Å), 8.4 Y–Ge (3.25 Å) and 4.2 Rh–Ge (2.54 Å) bonds per nm², for the two new faces together.", "The slab is bare and stoichiometric. A learned potential (PET-OMat) chose its cut and starting positions, from which r²SCAN relaxed it. A reconstruction may have been missed, and no other thickness was tried."], "values": {"surface_energy_J_per_m2": 1.67, "work_function_eV": 3.14, "tensile_surface_stress_averaged_over_directions_N_per_m": 2.9, "outer_atoms_move_out_from_slab_middle_A": {"Rh": -0.13}}, "structure": {"cell": {"a": 5.571, "c": 11.824}, "sites": [["Y", "6c", 0, 0, 0.3705], ["Rh", "9d", 0.5, 0, 0.5], ["Ge", "3a", 0, 0, 0]], "relaxed_in": "r²SCAN", "starting_structure": "a calculated one from the Materials Project", "slab": {"atoms": 48, "thickness_A": 17.9, "surface_cell": {"a": 5.09, "b": 9.38, "gamma": 96.2}}}, "ground_state": {"method": "r²SCAN", "program": "dft", "energy_above_hull_meV_per_atom": 0, "magnetic_order": "none"}, "notes_on_the_results": {"notes": ["Another cut of this face gives 1.74 J/m², as the mean of its two sides.", "Another cut of this face gives 1.64 J/m², as the mean of its two sides."]}, "run_times": {"this_property": ["The learned potential PET-OMat, first guess at the structure, which DFT may not use (6 atoms): 12 s on 4 vCPUs (AMD EPYC).", "The learned potential PET-OMat, screening and relaxations of candidate slabs, 3 runs (at most 112 atoms): from 31 s (1 face) to 2.5 min (12 faces) on 16 vCPUs (Intel Xeon), summing to 3.7 min.", "r²SCAN relaxation in a fixed cell, 7 runs (cell with vacuum): from 28 s (24 atoms, 49 k-points, 5 steps) to 4.2 min (48 atoms, 32 k-points, 7 steps) on 16 vCPUs (AMD EPYC), summing to 12 min.", "r²SCAN single point, 10 runs: from 25 s (24 atoms, 100 k-points, cell with vacuum) to 3.1 min (48 atoms, 66 k-points, cell with vacuum) on 16 vCPUs (AMD EPYC), summing to 13 min.", "r²SCAN single point, 3 runs (6 atoms): from 54 s (1,700 k-points) to 1.9 min (1,980 k-points) on 4 vCPUs (AMD EPYC), summing to 3.7 min.", "Together these used 7.9 vCPU-hours.", "These runs were for 7 cuts of its faces together."]}}